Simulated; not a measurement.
{"formula": "La4In2O", "space_group": "I4/mmm", "property": "relaxed structure and formation energy", "method": {"name": "r²SCAN", "program": "dft", "known_error": "On alloys and other crystals with few anions or none in our tests, it missed measured formation enthalpies by 0.05 eV per atom and volumes by 1.5% on average. Its competing phases and elements may have used one too. Put on one zero, their energies agreed within 0.13 meV per atom in nine of ten, but about one magnetic run in fifty ended in another state."}, "notes": ["A learned potential took the relaxation's first steps, and DFT finished it. No distortion of lower symmetry was looked for, except any that an order of spins or orbitals brings, so the crystal may be unstable against one.", "The hull is built from a list of measured and predicted phases of these elements, in the same method. Most of those were relaxed by a learned potential and then loosely by DFT, which in a few left the potential's cell as it was.", "The states at the Fermi level are averaged over about 0.1 eV.", "A label such as La1 counts that element's sites, in the structure's order.", "The formation energy is relative to double hcp La, tetragonal In and O₂ molecules.", "Our list of phases has no other structure of this formula, so none was compared."], "structure": {"cell": {"a": 4.925, "c": 17.488}, "sites": [["La", "4c", 0, 0.5, 0], ["La", "4e", 0, 0, 0.1757], ["In", "4e", 0, 0, 0.3627], ["O", "2a", 0, 0, 0]], "relaxed_in": "r²SCAN", "before_relaxation": {"source": "a calculated one from the Alexandria database", "space_group": "I4/mmm", "cell": {"a": 4.937, "c": 17.373}, "sites": [["La", "4c", 0, 0.5, 0], ["La", "4e", 0, 0, 0.1738], ["In", "4e", 0, 0, 0.3621], ["O", "2a", 0, 0, 0]]}}, "values": {"formation_energy_eV_per_atom": -1.247, "energy_above_hull_meV_per_atom": 82, "cohesive_energy_eV_per_atom": 4.58, "band_gap_eV": 0.0, "states_at_fermi_level_per_eV_per_atom": 0.4, "unenhanced_sommerfeld_coefficient_mJ_per_K2_per_mol_of_atoms": 0.93, "density_g_per_cm3": 6.27, "volume_Å3_per_atom": 30.29, "magnetic_order": "none", "dimensions_of_bonding": 3, "is_polar": false, "nearest_neighbours_Å": {"La–O": 2.46, "La–In": 3.27}, "neighbours": {"La1": "2 O at 2.46 Å (180° apart), 4 In at 3.44 Å and 8 La (4 at 3.48 and 4 at 3.94 Å)", "La2": "1 O at 3.07 Å, 5 In (1 at 3.27 and 4 at 3.55 Å) and 4 La at 3.94 Å", "In": "9 La (1 at 3.27, 4 at 3.44 and 4 at 3.55 Å)", "O": "6 La (4 at 2.46 and 2 at 3.07 Å) [OLa₆ octahedron, uneven bonds]"}, "lowest_mixture_of_other_formulas": [{"formula": "La3InO", "space_group": "Pm-3m", "share_of_atoms": 0.714, "formation_energy_eV_per_atom": -1.595, "structure_is_by_analogy": true}, {"formula": "LaIn", "space_group": "I4/mmm", "share_of_atoms": 0.286, "formation_energy_eV_per_atom": -0.66, "structure_is_from": "our own calculations"}], "energy_above_that_mixture_meV_per_atom": 82}, "notes_on_the_results": {"notes": ["No lower state came from starting with parallel or opposed spins."]}, "run_times": {"relaxation_and_ground_state": ["The learned potential PET-MAD, first guess at the structure, which DFT may not use (7 atoms): 19 s on 4 vCPUs (AMD EPYC).", "r²SCAN single point, 12 runs: from 8 s (7 atoms, 144 k-points, light settings) to 31 s (14 atoms, 72 k-points, spin-polarised, light settings) on 4 vCPUs (AMD EPYC), summing to 3.7 min.", "r²SCAN relaxation (7 atoms, 243 k-points, 5 steps): 25 s on 4 vCPUs (AMD EPYC).", "r²SCAN single point with band energies (7 atoms, 243 k-points, bands at 127 k-points): 25 s on 4 vCPUs (AMD EPYC).", "Together these used 19 vCPU-minutes."]}}